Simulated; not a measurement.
{"formula": "SrNi2P2", "space_group": "I4/mmm", "property": "surface energy and work function", "of": {"face": "(0 0 1)", "termination": "half a plane of Sr, with P at 1.68 Å beneath it as cut"}, "method": {"name": "r²SCAN on a slab", "program": "dft", "known_error": "In our r²SCAN tests, work functions were 0.2 eV too low on average and up to 0.7 (37 faces of 16 crystals), and five elements' mean surface energies within 21% of measurement; compounds' are untested."}, "notes": ["The surface stress is rough: in our test on one face of a metal, it went from 0.8 to 1.9 N/m with the mesh and the thickness.", "The cut leaves half of one plane on each side, and a face that ends in a whole plane can have very different values.", "The cut breaks 26.5 Sr–P (3.22 Å) bonds per nm², for the two new faces together.", "The slab is bare and stoichiometric. A learned potential (PET-OMat) chose its cut and starting positions, from which r²SCAN relaxed it. A reconstruction may have been missed, and no other thickness was tried."], "values": {"surface_energy_J_per_m2": 0.92, "work_function_eV": 1.5, "tensile_surface_stress_averaged_over_directions_N_per_m": 1.0, "outer_atoms_move_out_from_slab_middle_A": {"Sr": -0.36}}, "structure": {"cell": {"a": 3.887, "c": 11.105}, "sites": [["Sr", "2a", 0, 0, 0], ["Ni", "4d", 0, 0.5, 0.25], ["P", "4e", 0, 0, 0.3485]], "relaxed_in": "r²SCAN", "starting_structure": "a calculated one from the Materials Project", "slab": {"atoms": 30, "thickness_A": 16.7, "surface_cell": {"a": 5.5, "b": 5.5, "gamma": 90.0}}}, "ground_state": {"method": "r²SCAN", "program": "dft", "energy_above_hull_meV_per_atom": 0, "magnetic_order": "none"}, "notes_on_the_results": {"notes": ["The remaining notes are on the crystal's structure and ground state.", "The crystal's relaxation began in space group Immm with 15 atoms in the primitive cell, and ended within 0.03 Å of the higher symmetry of space group I4/mmm."]}, "run_times": {"this_property": ["The learned potential PET-OMat, first guess at the structure, which DFT may not use (5 atoms): 7 s on 4 vCPUs (AMD EPYC).", "The learned potential PET-OMat, screening and relaxations of candidate slabs, 3 runs (at most 112 atoms): from 26 s (1 face) to 3.4 min (12 faces) on 16 vCPUs, summing to 4.4 min.", "r²SCAN relaxation in a fixed cell (30 atoms, 50 k-points, cell with vacuum, 8 steps): 97 s on 16 vCPUs (AMD EPYC).", "r²SCAN single point (30 atoms, 98 k-points, cell with vacuum): 45 s on 16 vCPUs (AMD EPYC).", "r²SCAN single point, 2 runs: 33 s (10 atoms, 1,200 k-points) and 91 s (5 atoms, 2,450 k-points) on 4 vCPUs.", "r²SCAN relaxation in a fixed cell, 2 runs (cell with vacuum): 31 s (30 atoms, 49 k-points, 4 steps) and 34 s (20 atoms, 60 k-points, 5 steps) on 16 vCPUs (AMD EPYC).", "r²SCAN single point, 2 runs (cell with vacuum): 29 s (20 atoms, 196 k-points) and 46 s (30 atoms, 100 k-points) on 16 vCPUs (AMD EPYC).", "r²SCAN single point (5 atoms, 3,528 k-points): 56 s on 4 vCPUs (AMD EPYC).", "Together these used 2.6 vCPU-hours.", "These runs were for 3 cuts of its faces together."]}}